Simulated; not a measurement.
{"formula": "CaGa2S4", "space_group": "Cccm", "property": "lattice thermal conductivity", "of": {"temperature_K": 600}, "method": {"name": "the phonons' Boltzmann equation with three-phonon, four-phonon and isotope scattering, and wave-like tunnelling between branches, on forces from r²SCAN", "program": "The DFT code, phono3py 4.13 and FourPhonon 1.3, with our own scripts for the force constants", "known_error": "In our test of r²SCAN near 300 K on 7 crystals with such strongly damped phonons, it was typically a factor of 1.4 from the measured value, and mostly too low."}, "notes": ["The crystal is taken as perfectly ordered, and any mixing of its elements on one kind of site, as in a solid solution, would usually lower the conductivity, and greatly if their masses differ widely.", "The conductivity is a mean over directions, for the perfect lattice as it is at 0 K, whether or not that survives to this temperature.", "The force constants were fitted to the forces in 100 randomly displaced supercells, with Born charges found by perturbation theory with r²SCAN.", "The strongest bonds set the cubic forces' share, which says little of a loosely held atom.", "The carriers' medians are weighted by the heat that each mode carries, and that of the free path needn't be the product of the other two. These medians follow whichever modes still carry the heat, so more scattering can raise them.", "The carriers' speed along a direction is only its part that way, and the figures that name no direction are of the mean.", "Branches are counted from the lowest at each wavevector.", "The phonons' mesh has 450 wavevectors, and a listed mode's share of the heat is that of all its equivalent wavevectors together. The modes nearest Γ also stand for the longer waves that the mesh misses, so their shares, and those of the lowest frequencies, depend on the mesh.", "Tunnelling between branches is in the conductivity, and is left out of the shares of the heat and of the medians.", "An element's sites are numbered in the order in which the structure lists them.", "Wavevectors q are in the reciprocal axes of the conventional cell.", "The remaining notes are on the crystal's structure and ground state.", "A real form can lie above another if it is made at high pressure or temperature. DFT can also misrank two forms, as r²SCAN puts rutile above anatase, and hcp Co above bcc.", "The gap in r²SCAN is typically 20 to 30% too narrow, by our tests."], "caution": "Some of these results are doubtful; see the notes after them.", "values": {"conductivity_W_per_m_K": 1.6, "conductivity_by_axis_W_per_m_K": {"a": 2.7, "b": 1.0, "c": 1.0}, "isotopically_pure_conductivity_W_per_m_K": 1.6, "conductivity_in_100_nm_grains_W_per_m_K": 1.3, "conductivity_by_axis_within_one_100_nm_grain_W_per_m_K": {"a": 2.2, "b": 0.9, "c": 0.85}, "frequency_below_which_heat_is_carried_in_100_nm_grains_cm-1": {"50%": 68, "90%": 178}, "percent_of_heat_by_the_lowest_three_branches_in_100_nm_grains": 51, "lattice_thermal_diffusivity_mm2_per_s": 0.86, "isochoric_heat_capacity_MJ_per_m3_K": 1.82, "heat_carriers": {"median_free_path_nm": 8.9, "median_speed_km_per_s": 2.7, "median_lifetime_ps": 3.0, "percent_of_heat_capacity_that_carries_half_the_heat": 1.2}, "heat_carriers_along_the_best_direction": {"median_speed_km_per_s": 2.6, "median_lifetime_ps": 2.8, "percent_of_heat_capacity_that_carries_half_the_heat": 0.84}, "heat_carriers_along_the_worst_direction": {"median_speed_km_per_s": 1.9, "median_lifetime_ps": 3.7, "percent_of_heat_capacity_that_carries_half_the_heat": 0.33}, "frequency_below_which_heat_is_carried_cm-1": {"50%": 58, "90%": 167}, "percent_of_heat_by_frequency_cm-1": {"0 to 50": 44, "50 to 75": 18, "75 to 100": 14, "100 to 125": 8, "125 to 150": 4, "150 to 175": 3, "175 to 200": 3, "200 to 225": 3, "over 225": 4}, "percent_of_heat_by_branch": {"1": 14, "2": 21, "3": 24, "4": 4, "5": 10, "6": 2, "7 to 42": 26}, "modes_that_carry_the_most_heat": [{"branch": 3, "at": "q = (1/9, 0, 0)", "equivalent_wavevectors": 2, "frequency_cm-1": 40, "speed_km_per_s": 6.3, "lifetime_ps": 28, "percent_of_heat": 8.6}, {"branch": 2, "at": "q = (1/9, 0, 1/5)", "equivalent_wavevectors": 4, "frequency_cm-1": 30, "speed_km_per_s": 3.2, "lifetime_ps": 18, "percent_of_heat": 2.6}, {"branch": 3, "at": "q = (1/9, 0, 1/5)", "equivalent_wavevectors": 4, "frequency_cm-1": 46, "speed_km_per_s": 5.2, "lifetime_ps": 6.6, "percent_of_heat": 2.5}, {"branch": 3, "at": "q = (0, 0, 1/5)", "equivalent_wavevectors": 2, "frequency_cm-1": 31, "speed_km_per_s": 4.5, "lifetime_ps": 13, "percent_of_heat": 2.3}, {"branch": 2, "at": "q = (1/9, 1/5, 0)", "equivalent_wavevectors": 4, "frequency_cm-1": 30, "speed_km_per_s": 3.1, "lifetime_ps": 16, "percent_of_heat": 2.2}, {"branch": 3, "at": "q = (1/9, 1/5, 0)", "equivalent_wavevectors": 4, "frequency_cm-1": 47, "speed_km_per_s": 5.3, "lifetime_ps": 4.7, "percent_of_heat": 1.9}, {"branch": 3, "at": "q = (1/9, 1/5, 1/5)", "equivalent_wavevectors": 8, "frequency_cm-1": 52, "speed_km_per_s": 4.6, "lifetime_ps": 3.5, "percent_of_heat": 1.8}, {"branch": 3, "at": "q = (0, 1/5, 0)", "equivalent_wavevectors": 2, "frequency_cm-1": 30, "speed_km_per_s": 4.4, "lifetime_ps": 11, "percent_of_heat": 1.8}], "heat_capacity_weighted_anharmonic_linewidth_percent_of_frequency": 5.3, "cubic_forces_at_classical_thermal_displacements_percent_of_harmonic": 24, "four_phonon_percent_of_heat_carrying_phonons_scattering": 15, "tunnelling_percent_of_conductivity": 15}, "structure": {"cell": {"a": 6.01, "b": 10.151, "c": 10.178}, "sites": [["Ca", "4a", 0, 0, 0.25], ["Ga", "8l", 0.0015, 0.2661, 0], ["S", "8k", 0.25, 0.25, 0.1697], ["S", "8l", 0.227, 0.9187, 0]], "relaxed_in": "r²SCAN", "starting_structure": "a calculated one from the Materials Project"}, "ground_state": {"method": "r²SCAN", "program": "dft", "energy_above_hull_meV_per_atom": 18, "magnetic_order": "none"}, "notes_on_the_results": {"notes": ["The conductivity would be 16% higher without four-phonon scattering, and unchanged in the relaxation-time approximation.", "Our own correction for the longest sound waves, which phono3py's mesh samples poorly, gives 11% of the conductivity.", "The grains' walls are taken to scatter every phonon. The conductivity in grains includes 0.24 W/(m K) of tunnelling, which was calculated again with the walls' scattering added to the modes' widths. The values by axis within one grain include tunnelling.", "Tunnelling isn't calculated again for the mean values without four-phonon scattering and with one isotope of each element, but is held at 0.24 W/(m K).", "By the fitted force constants, the lowest optical mode at Γ is 58 cm⁻¹, moving the atoms mostly along b, with 54% of its kinetic energy on Ga and 43% on S (25% on S2 and 18% on S1); and the lowest mode of the waves that double the cell, at q = (0, 0, 1/2), is 34 cm⁻¹, moving the atoms mostly along b, with 47% of its kinetic energy on Ga, 43% on S (22% on S2 and 21% on S1) and 10% on Ca. Under 40 cm⁻¹ the fit can be off by tens of cm⁻¹, and can hide a weak instability. A mode can be low because its atoms are heavy, so these shares needn't show which atom is held most loosely.", "At 600 K its phonons are strongly damped. Heat then also shifts their frequencies, which is left out, and can change the value by a third or more.", "A separate calculation of its harmonic spectrum, by frozen waves, found no imaginary mode at its own wavevectors.", "The remaining notes are on the crystal's structure and ground state.", "The crystal lies 18 meV per atom above another structure of this formula, one from the Materials Project in space group Fddd."]}, "run_times": {"this_property": ["Drawing of randomly displaced supercells: 1 s on 4 vCPUs (AMD EPYC).", "r²SCAN single point, 104 runs: from 7 s (42 atoms, 2×2×2 k-mesh) to 47 s (70 atoms, 2×2×2 k-mesh) on 16 vCPUs, summing to 27 min.", "r²SCAN DFPT permittivity and Born charges with their ground state (14 atoms, 32 k-points, further k-points of its own for the field's response): 18 s on 16 vCPUs (AMD EPYC).", "phono3py and FourPhonon, phonon Boltzmann transport with three-phonon scattering and randomly sampled four-phonon processes, after a fit of force constants to given forces (14 atoms, 450 three-phonon q-points): 3.0 min on 16 vCPUs (AMD EPYC).", "Together these used 8.2 vCPU-hours."]}}